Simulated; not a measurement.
{"formula": "Fe3Ni2Pd", "space_group": "Cmmm", "property": "plasma frequency and Fermi velocity", "method": {"name": "r²SCAN", "program": "The DFT code and BoltzTraP2 26.3.1", "known_error": "In our tests on 28 metals, its plasma frequencies missed the measured ones by 13% in the median and were mostly too high, most of all in the magnets Fe and FeSn, at 1.7 and 2.6 times the measured."}, "notes": ["BoltzTraP2 interpolated the bands from 1156 irreducible k-points. The sums over the Fermi surface are at 300 K, without spin–orbit coupling. The plasma frequency is Drude's, unscreened. All electrons are taken to have one mean free path λ, which isn't calculated. Correlations that make electrons heavier are left out.", "These are the figures of the magnetic order that is given, and can change much with that order.", "The remaining notes are on the crystal's structure and ground state.", "r²SCAN puts the magnetic metals Cr, Fe and Co too low in energy beside many of their compounds, so one that has been made can seem unstable, most of all where that element is among its competing phases.", "r²SCAN can give a metal moments that are too large, or that the real one lacks, and can choose the wrong order."], "values": {"plasma_frequency_eV": 6.57, "rms_fermi_velocity_1e5_m_per_s": 6.06, "resistivity_times_mean_free_path_1e-16_ohm_m2": 8.36, "lowest_plasma_frequency_eV": 6.43, "highest_plasma_frequency_eV": 6.74, "resistivity_times_mean_free_path_along_best_axis_1e-16_ohm_m2": 7.78, "resistivity_times_mean_free_path_along_worst_axis_1e-16_ohm_m2": 9.0, "spin_polarisation_of_current_percent": 49}, "structure": {"cell": {"a": 3.652, "b": 10.821, "c": 3.652}, "sites": [["Fe", "2a", 0, 0, 0], ["Fe", "4i", 0, 0.3276, 0], ["Ni", "4j", 0, 0.1703, 0.5], ["Pd", "2c", 0.5, 0, 0.5]], "relaxed_in": "r²SCAN", "starting_structure": "a calculated one from the Alexandria database"}, "ground_state": {"method": "r²SCAN", "program": "dft", "energy_above_hull_meV_per_atom": 25, "magnetic_order": "ferromagnetic"}, "notes_on_the_results": {"notes": ["The plasma frequency is 6.74 eV along c, 6.54 along b and 6.43 along a, with a root mean square of 6.57.", "The resistivity times λ is 7.78 × 10⁻¹⁶ Ω m² along c, 8.40 along b and 9.00 along a, with a harmonic mean of 8.36.", "The mean plasma frequency is 5.67 eV for the majority spin and 3.32 eV for the minority spin, which add in squares. In these sums the two spins have 0.14 and 0.40 states per eV and atom, with root-mean-square velocities of 10.4 and 3.55 × 10⁵ m/s. With one relaxation time, the current's spin polarisation is 49%, in favour of the majority spin."]}, "run_times": {"this_property": ["r²SCAN single point with band energies, 6 runs (6 atoms, 1,200 k-points, spin-polarised): from 16 s (bands at 170 k-points) to 20 s (bands at 320 k-points) on 16 vCPUs (AMD EPYC), summing to 1.9 min.", "BoltzTraP2, band interpolation and Boltzmann transport, 3 runs (6 atoms, 12 bands): from 22 s (170 irreducible k-points) to 44 s (1,156 irreducible k-points) on 4 vCPUs (Intel Xeon), summing to 90 s.", "Together these used 36 vCPU-minutes."]}}